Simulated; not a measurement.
{"material": "amorphous Ga₄₃Ge₃₀Zn₂₇ oxide", "nominal_atomic_percent": {"Ga": 17.1, "Ge": 11.93, "O": 60.24, "Zn": 10.74}, "how_its_cells_were_made": "The learned potential PET-MAD-S 1.6 cooled 6 melts of about 101 atoms (starting temperature 3200 to 3500 K) at 71 to 77 K/ps, with its pressure corrected to DFT's, to 45% of their starting temperature, and then to 300 K in a few ps. VASP, in r²SCAN+rVV10 without spin, then relaxed each glass's atoms and volume at 0 K. Springs kept the hot anions from pairing. So fast a quench leaves more disorder than a real glass has, and the composition may really crystallise or unmix.", "cell": "Number 2 of 6. One cell's values scatter about the glass's.", "atoms_in_the_cell": {"Ga": 16, "Ge": 12, "O": 59, "Zn": 11}, "structure": {"method": "A learned potential's quench, last relaxed in r²SCAN+rVV10 by our DFT code.", "cubic_cell_side_angstrom": 10.642, "positions_angstrom": {"Ga": [[0.2, 0.26, 10.08], [6.94, 1.02, 5.43], [5.66, 5.08, 5.16], [2.26, 4.24, 1.46], [0.53, 8.0, 3.44], [2.82, 5.84, 3.81], [6.6, 7.69, 6.42], [4.97, 2.71, 7.06], [8.9, 6.34, 8.37], [1.85, 10.63, 1.83], [2.68, 4.16, 9.01], [4.64, 10.52, 3.75], [7.66, 4.11, 2.55], [6.01, 6.67, 10.33], [10.05, 3.15, 8.87], [9.24, 6.75, 1.16]], "Ge": [[8.4, 9.01, 4.57], [6.51, 1.69, 0.56], [0.77, 6.91, 9.24], [1.73, 9.6, 7.86], [9.54, 2.77, 5.89], [10.38, 2.61, 1.35], [6.92, 9.03, 9.13], [3.94, 6.65, 7.73], [3.22, 3.03, 4.38], [4.61, 9.81, 1.02], [8.6, 9.76, 1.44], [7.02, 3.84, 8.91]], "O": [[0.13, 7.15, 1.95], [5.43, 9.22, 2.48], [8.69, 4.49, 8.86], [5.79, 1.09, 6.85], [3.04, 5.18, 7.45], [7.99, 8.16, 1.4], [3.63, 0.33, 2.26], [1.3, 9.69, 3.37], [5.04, 0.77, 0.13], [7.65, 0.55, 1.16], [5.22, 6.34, 1.29], [0.55, 1.42, 2.34], [9.97, 2.01, 10.34], [8.12, 5.36, 1.35], [6.44, 3.83, 7.28], [1.85, 0.73, 0.1], [6.88, 8.12, 4.62], [0.11, 6.39, 7.69], [3.75, 2.69, 8.37], [5.35, 6.35, 6.61], [6.29, 3.07, 1.66], [1.01, 3.69, 8.29], [1.19, 8.61, 9.24], [2.99, 8.0, 7.24], [3.11, 8.95, 0.75], [3.18, 10.52, 8.21], [6.06, 8.99, 7.57], [4.62, 6.15, 4.07], [3.07, 1.39, 4.87], [9.98, 4.46, 5.79], [3.34, 3.74, 0.06], [5.79, 8.9, 10.47], [8.84, 10.09, 3.23], [2.01, 5.92, 9.92], [0.02, 1.69, 5.11], [4.72, 3.48, 5.33], [0.52, 4.1, 1.05], [2.59, 5.93, 2.01], [9.22, 2.16, 7.52], [7.08, 2.25, 9.63], [1.24, 9.56, 6.18], [6.11, 0.88, 3.89], [10.2, 9.92, 0.81], [3.43, 3.41, 2.7], [8.26, 10.23, 5.86], [8.12, 2.35, 4.97], [6.04, 4.82, 9.92], [9.82, 6.8, 10.0], [4.43, 6.9, 9.36], [8.99, 2.82, 2.41], [9.61, 7.75, 4.53], [7.27, 5.01, 4.2], [8.3, 10.02, 9.1], [7.37, 7.27, 9.22], [1.71, 7.08, 4.53], [0.35, 0.17, 8.28], [4.27, 9.47, 5.18], [2.15, 4.38, 4.84], [8.15, 6.76, 6.74]], "Zn": [[4.56, 10.2, 6.94], [9.19, 0.11, 7.55], [4.97, 4.37, 0.98], [1.14, 4.96, 6.59], [5.65, 7.37, 2.91], [2.7, 8.45, 5.34], [3.19, 7.06, 0.51], [3.36, 1.26, 9.63], [9.49, 1.28, 3.59], [1.43, 0.38, 4.94], [8.85, 5.91, 5.13]]}}, "density": {"method": "The volume that VASP's r²SCAN+rVV10 gave after the learned potential's quench.", "known_error": "It was 4% from the measured density (root mean square) in 45 oxide glasses and dense films.", "g_per_cm3": 5.03}, "thermal_conductivity": {"method": "Calculated by the harmonic theory of Allen and Feldman, in r²SCAN+rVV10 without spin, by our plane-wave PAW DFT code. That relaxed the cell's atoms again at its volume, to 0.003 eV/Å, and found its force constants by perturbation theory, at 500 eV and Γ. They were interpolated to 4×4×4 wavevectors, with the long-ranged forces of the Born charges. A mode's diffusivity sums its couplings to the others by the heat flux, and we gave that sum's delta function a Gaussian's standard deviation of 1 meV, which is four spacings of the lower half of the modes. The modes have Bose–Einstein statistics, and the structure is frozen at every temperature. Anharmonicity, the long free paths of sound waves, any electrons' heat and a film's interfaces are left out.", "known_error": "It usually reads low, and it failed its check on films. For about 55 bulk oxide glasses at room temperature, it gave a median 0.8 of the measured value, and 0.65 to 1.1 for eight in ten. About a quarter of those were measured as diffusivities, which we multiplied by our own heat capacities. For 19 oxide and nitride films the median was 0.8 too, but that range was 0.5 to 1.6, and it predicted the changes between one laboratory's films no better than assuming none. In–Zn and In–Ga–Zn oxides read 0.45 to 0.75, and no oxide of Hf or Zr could be checked. Other temperatures are nearly unchecked, and the cold values can be much lower still, as Si₃N₄'s was at 100 K.", "at_300_k_w_per_m_k": 0.774, "along_x_y_and_z_at_300_k_w_per_m_k": [0.774, 0.79, 0.757], "by_temperature_w_per_m_k": {"100 K": 0.479, "150 K": 0.607, "200 K": 0.685, "250 K": 0.737, "300 K": 0.774, "400 K": 0.82, "500 K": 0.846, "600 K": 0.862}}, "dielectric_response": {"method": "Perturbation theory in r²SCAN+rVV10 by our DFT code, on a shifted 2×2×2 mesh, with the ions' part from the harmonic modes at Γ. One soft mode can dominate that part in a cell.", "known_error": "These weren't themselves checked against measurements. In 356 oxide cells both constants were a median 2% above those of a method in VASP, whose static constant erred by about 25% against measured oxides. That one was 1.6 to 1.8 times too high for five of nine films with much La or Zr, and only 0.4 to 0.6 of the four highest measured constants, those of Nb₂O₅, SrTa₂O₆, LaLuO₃ and a bismuth borate.", "electronic_dielectric_constant": 3.51, "static_dielectric_constant": 11.0, "mean_born_charges_e": {"Ga": 2.93, "Ge": 3.37, "O": -1.89, "Zn": 2.22}}, "run_times": ["r²SCAN+rVV10 relaxation, perturbation theory with a field and Allen–Feldman sums in our DFT code (98 atoms): 497 s on 16 vCPUs (AMD EPYC)."]}